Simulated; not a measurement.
{"formula": "YSc2Ni4Si4", "space_group": "Immm", "property": "Bader charges", "method": {"name": "r²SCAN, with Bader's analysis of the density", "program": "our DFT code", "known_error": "In our tests on over 100 crystals, our DFT code's and VASP's mean charges of an element differed by 0.01 e in the median, and by about 0.3 e at most, in perchlorates, where our DFT code's match a calculation with all the electrons."}, "notes": ["Sites are numbered by element in the order of the structure's list, and are given only where an element's atoms differ by 0.05 e or more.", "A Bader charge is not an oxidation state: in a salt it's usually smaller, and in an alloy it also counts how the atoms share the space.", "Our own script averages the atoms' charges, and gives any maximum of the density on a bond between two like atoms of a non-metal or metalloid to those atoms.", "Electrons between the atoms, as in an electride, count as an atom's unless the density has a maximum there."], "structure": {"cell": {"a": 3.864, "b": 6.546, "c": 12.711}, "sites": [["Y", "2a", 0, 0, 0], ["Sc", "4j", 0.5, 0, 0.3736], ["Ni", "8l", 0, 0.3031, 0.3219], ["Si", "4h", 0, 0.1821, 0.5], ["Si", "4i", 0, 0, 0.2236]], "relaxed_in": "r²SCAN", "starting_structure": "a calculated one from the Open Quantum Materials Database"}, "values": {"mean_charges_e": {"Y": 1.66, "Sc": 1.57, "Ni": -0.56, "Si": -0.64}, "charges_of_unlike_sites_e": {"Si1": -1.03, "Si2": -0.25}, "mean_basin_volumes_Å3": {"Y": 14.4, "Sc": 10.1, "Ni": 14.1, "Si": 17.4}}, "ground_state": {"method": "r²SCAN", "program": "our DFT code", "energy_above_hull_meV_per_atom": 23, "magnetic_order": "none"}, "run_times": {"this_property": ["Our DFT code, r²SCAN single point with Bader charges (11 atoms, 648 k-points): 15 s on 16 vCPUs (AMD EPYC)."]}}